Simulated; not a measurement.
{"property": "XPS core-level shifts at a defect", "host": "β-Si₃N₄", "formula": "Si3N4", "space_group": "P6_3/m", "defect": "Mg on a site of Si next to an interstitial O", "symbol": "Mg_Si–O_i(-2)", "charge": -2, "series": ["Core-level shifts of O in β-Si₃N₄", "Core-level shifts of Mg in β-Si₃N₄", "Core-level shifts of the host's atoms around a guest on a site of Si next to an interstitial O in β-Si₃N₄"], "method": "Every value is calculated by DFT, and not measured, in the plane-wave PAW program VASP 6.6.1. The cell has 168 sites, on a lattice from r²SCAN in our DFT code, with one mean-value k-point, a cutoff of 410 eV and the PAW files Mg_GW, N, O and Si_GW. The start is the lowest state of this charge in an earlier search of many sites, shapes and spins, in r²SCAN and HSE06. Its relaxation is in the meta-GGA r²SCAN, as a closed shell. That state's bonds, charges and core levels are used to choose at most three atoms, within 5.5 Å of the defect. On that structure, r²SCAN, the screened hybrid HSE06 and the GGA PBEsol give each one's binding energy as the difference of two total energies (ΔSCF), without and with a whole core hole. Its electron leaves the cell, the valence electrons relax, and the atoms and the other core electrons are held. The hole has no spin, and there is no spin–orbit coupling. Such an energy holds a constant of the PAW file, so only its shift is given, from a reference in the same supercell. Our own code aligns each cell with the perfect one by its far atoms' core levels, and takes out the potential of a charged defect's images, as Kumagai and Oba's point charges (Phys. Rev. B 89, 195205) in the crystal's calculated static permittivity. Bader charges are from critic2, with the smooth valence density summed in the whole density's basins, so they can differ from all-electron ones. The warm-ups start from neutral atoms' density, which in a charged cell draws a harmless warning from VASP's mixer (BRMIX).", "definitions": "A positive shift is to a higher binding energy. It's that between two peaks of one sample, with one Fermi level, in the limit of few defects. A defect that moves the Fermi level also moves all the peaks together, which isn't counted. A charged defect's own potential is counted, with no screening by free carriers or by a nearby defect of the other sign. The initial-state part is from the Kohn–Sham core level in the ground state, and the screening part is the rest, which is negative where the electrons screen the hole better than at the reference. The final state is the one that an SCF with a closed shell reached, and there are no satellites, widths or intensities. Few atoms lie beside a dilute defect, so a shift doesn't show that its peak could be seen. A small v is a vacancy.", "lab_check": "This method missed its lab check, whose mark was a mean miss of 25%. On 36 shifts of a host's atom with one or two known bonds changed, r²SCAN's mean miss was 0.63 eV, or 56% of the measured shifts' mean size (59% in HSE06 and 52% in PBEsol). Of the 34 that were measured at 0.3 eV or more, it gave 33 the right sign and 1 almost no shift, but it gave the smaller shift of Si–H in silicon the wrong sign. All are lines of O, C, Si, Ge or As, so no metal's line was checked, and none was measured at a lone defect in a bulk crystal. They are of the same bond at a surface, at an interface or in a film, where its strain, screening and charge differ. Our shift was too large in 13 of the 14 where our defect was charged (mostly O–H), and too small in 15 of the 22 where it was neutral. On 6 shifts between two forms of a guest, mostly in heavily doped or implanted samples, r²SCAN's mean miss was 2.55 eV (89%), with every sign right. Most of that miss is from two shifts in SiO₂ between forms of opposite charge, which it made about 2.5 times too large.", "known_error": "In our tests in r²SCAN, a cell about twice as large moved 35 shifts at 16 charged defects by a mean 0.02 eV (1.5% of their mean size) and at most 0.08, and 12 shifts at 6 neutral ones by a mean 0.04 eV (6%) and at most 0.15, at a deep defect in silicon. A cutoff of 600 eV with harder PAW files for the light elements moved 20 shifts by a mean 0.01 eV (0.7%). Like atoms' core levels in the perfect cells differ by up to 0.04 eV, and mostly by under 0.01, so a shift of under 0.1 eV means little. Searching 61 defects again, with three times the random moves, found a lower state at 7 of their 183 stable charges (4%).", "notes": ["In our test on one pair of gas molecules, the frozen core of this PAW file for Mg made the Mg 2p shift 13% larger than all-electron ΔSCF's in PySCF."], "lines": [{"line": "O 1s", "atom": "O1", "which": "the defect's own O", "neighbours_in_r²SCAN": "1 N at 1.51 Å and 1 Mg at 2.04 Å", "Bader_charge_in_r²SCAN_e": -0.83, "against": "the line of O_N(+1) in the same crystal", "shift_eV": {"r²SCAN": -4.82, "HSE06": -4.77, "PBEsol": -4.59}, "agreement_between_methods": "The three methods agree on the sign. They span 0.23 eV, or 5% of their mean size.", "parts_in_r²SCAN_eV": {"initial_state": -4.58, "screening": -0.24}, "alignment_and_images_included_in_r²SCAN_eV": -1.27, "reference_sites_in_r²SCAN": [{"neighbours": "3 Si at 1.80 Å", "Bader_charge_e": -1.69}]}, {"line": "Mg 2p", "atom": "Mg2", "which": "the defect's own Mg", "neighbours_in_r²SCAN": "4 N at 1.94 to 2.02 Å and 1 O at 2.04 Å", "Bader_charge_in_r²SCAN_e": 1.62, "against": "the line of Mg_Si(-2) in the same crystal", "shift_eV": {"r²SCAN": 0.25, "HSE06": 0.25, "PBEsol": 0.21}, "agreement_between_methods": "The three methods agree on the sign. They span 0.04 eV, or 17% of their mean size.", "parts_in_r²SCAN_eV": {"initial_state": 0.22, "screening": 0.03}, "alignment_and_images_included_in_r²SCAN_eV": 0.04, "reference_sites_in_r²SCAN": [{"neighbours": "4 N at 1.94 to 1.95 Å", "Bader_charge_e": 1.61}]}, {"line": "N 1s", "atom": "N3", "which": "the N whose bonds the defect changes most, or one of several such, which is on or near a site of its own, 1.5 Å from the nearest part of the defect", "neighbours_in_r²SCAN": "1 O at 1.51 Å, 2 Si at 1.71 Å and 1 Mg at 2.02 Å", "Bader_charge_in_r²SCAN_e": -1.56, "against": "the line of N on the same kind of site in the perfect crystal", "shift_eV": {"r²SCAN": 0.07, "HSE06": 0.04, "PBEsol": 0.12}, "shift_from_the_mean_line_of_all_its_sites_eV": {"r²SCAN": 0.17, "HSE06": 0.14, "PBEsol": 0.22}, "agreement_between_methods": "The three methods don't settle the sign, as at least one is within 0.1 eV of zero. They span 0.08 eV.", "parts_in_r²SCAN_eV": {"initial_state": 0.02, "screening": 0.05}, "alignment_and_images_included_in_r²SCAN_eV": -0.83, "reference_sites_in_r²SCAN": [{"is_this_atom's": true, "share": 0.75, "neighbours": "3 Si at 1.73 to 1.74 Å", "Bader_charge_e": -2.31, "shift_from_the_mean_eV": 0.1}, {"share": 0.25, "neighbours": "3 Si at 1.73 Å", "Bader_charge_e": -2.31, "shift_from_the_mean_eV": -0.3}]}], "structure_in_r²SCAN": {"shape": "One O lies between the sites, with 1 N at 1.51 Å and 1 Mg at 2.04 Å. One Mg lies on a 4-fold site of Si, with 4 N at 1.94 to 2.02 Å and 1 O at 2.04 Å. Those two atoms are 2.04 Å apart.", "largest_force_eV_per_Å": 0.02, "triplet_above_the_closed_shell_at_this_structure_and_k_point_eV": 4.34, "nearest_and_most_shifted_atoms": {"columns": "atom, x, y and z (Å from the defect's middle), Bader charge (e), and initial-state shift (eV; Mg 2p, N 1s, O 1s and Si 2p) from its own site in the perfect crystal, or for one of the defect's own atoms from its reference", "rows": ["O1 -1.013 0.110 0.000 -0.83 -4.58", "Mg2 1.013 -0.110 0.001 +1.62 +0.22", "N3 -0.591 -1.336 0.004 -1.56 +0.02", "N4 1.176 0.838 1.690 -2.27 -2.81", "N5 1.179 0.838 -1.689 -2.27 -2.80", "N6 2.530 -1.389 -0.002 -2.27 -2.54", "Si7 -1.233 -1.809 -1.512 +3.09 -0.97", "Si8 -1.233 -1.810 1.518 +3.08 -0.97", "Si9 -3.529 -0.622 0.003 +3.08 -0.62", "N10 -2.830 -1.162 -1.500 -2.31 -0.97", "N11 -2.829 -1.160 1.506 -2.31 -0.97", "Si12 1.055 -0.217 -2.936 +3.08 -1.46", "Si13 1.052 -0.216 2.938 +3.08 -1.46", "N14 -3.786 1.097 0.003 -2.31 -0.75", "Si15 0.862 2.445 -1.492 +3.08 -1.46", "Si16 0.862 2.446 1.499 +3.08 -1.47", "Si17 2.253 -3.010 0.003 +3.08 -1.37"]}, "references": {"Mg_Si(-2)": "One Mg lies on a 4-fold site of Si, with 4 N at 1.94 to 1.95 Å.", "O_N(+1)": "One O lies on a 3-fold site of N, with 3 Si at 1.80 Å. The site of N that holds O is of kind 2 of 2, which has 3 Si at 1.73 Å in the perfect crystal."}, "primitive_cell_Å": ["0.0000 0.0000 -2.9061", "3.8027 -6.5865 0.0000", "-7.6055 0.0000 0.0000"], "supercell_matrix": [[0, 2, 1], [0, 1, -1], [-4, -1, 0]], "nearest_image_Å": 13.2}, "run_times": ["r²SCAN relaxation in VASP, with core levels and a triplet's single point, 3 runs (168 to 169 atoms): 572 to 904 s each on 16 vCPUs (AMD EPYC, Intel Xeon).", "r²SCAN relaxation of the perfect cell in VASP, with core levels and Bader charges (168 atoms): 447 s on 16 vCPUs (AMD EPYC).", "r²SCAN single point in VASP, and its Bader charges in critic2, 4 runs (168 to 169 atoms): 245 to 298 s each on 16 vCPUs (AMD EPYC, Intel Xeon).", "r²SCAN single points without a core hole and with each, in VASP, from a semilocal warm-up, 4 runs (168 to 169 atoms): 317 to 1,512 s each on 16 vCPUs (AMD EPYC, Intel Xeon).", "HSE06 single point without a core hole, in VASP, from a semilocal warm-up, 4 runs (168 to 169 atoms): 684 to 911 s each on 16 vCPUs (AMD EPYC, Intel Xeon).", "HSE06 single point with a core hole, in VASP, from a semilocal warm-up, 7 runs (168 to 169 atoms): 705 to 1,141 s each on 16 vCPUs (AMD EPYC, Intel Xeon).", "PBEsol single points without a core hole and with each, in VASP, from a semilocal warm-up, 4 runs (168 to 169 atoms): 159 to 450 s each on 16 vCPUs (AMD EPYC, Intel Xeon).", "PBEsol single point without a core hole, in VASP, from a semilocal warm-up (168 atoms): 168 s on 16 vCPUs (AMD EPYC)."]}